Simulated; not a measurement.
{"formula": "ScMoB4", "space_group": "Immm", "property": "optical response and colour of a metal", "method": {"name": "r²SCAN", "program": "dft", "known_error": "In our tests on 21 metals, its reflectance near 633 nm missed the measured one by 4 percentage points in the median, but by 19 to 28 in copper, TiN and AuAl₂, and in an earlier test by 38 in VN."}, "notes": ["The spectrum is that of independent particles, without local fields or spin–orbit coupling. The free electrons' damping isn't calculated, but taken as 0.1 eV. The transitions between bands are smeared by 0.1 eV, and their lifetimes, which would smooth peaks and dips, are left out.", "A reflectance is a flat surface's at normal incidence, and the colour is that of its mirror reflection in daylight. They and ε are means over polarisations. The film is free-standing and has that mean ε, and the sunlight is AM1.5G. The sphere is far smaller than the wavelength, and a value for a range is a mean over photon energy.", "The lowest plasmon is taken as the first energy at which ε₁ rises through zero with an ε₂ under 2, or under 5 if that zero is sharp. The strongest peak of energy loss can lie far higher. Over 8 eV ε₁ often grazes zero, so the plasmon can be many eV wide, and another zero could have counted. Its energy hasn't been tested against measurement."], "values": {"unscreened_plasma_energy_of_free_electrons_eV": 5.62, "least_unscreened_plasma_energy_over_polarisations_eV": 4.46, "polarisation_of_plasmon_and_onset": "along b", "lowest_plasmon_eV": 22.38, "interband_onset_eV": null, "reflectance_percent": {"450 nm": 46, "550 nm": 52, "633 nm": 51, "650 nm": 51}, "permittivity_at_633_nm": {"ε1": 2.3, "ε2": 19}, "interband_ε2": {"0.5 eV": 43, "0.75 eV": 26, "1 eV": 19, "1.25 eV": 15, "1.5 eV": 13, "2 eV": 18, "3 eV": 12, "5 eV": 9.9}, "colour_CIELAB": {"L*": 77, "a*": -3, "b*": 6, "C*": 6}, "sunlight_absorbed_by_an_opaque_piece_percent": 43, "daylight_through_a_10_nm_film_percent": 26, "width_of_hyperbolic_range_eV": 0.0, "absorption_of_a_small_sphere_in_water_um2_per_um3": {"400 to 700 nm": 16, "700 to 1350 nm": 7.2}, "mean_interband_ε2_from_800_to_2500_nm": 21}, "structure": {"cell": {"a": 3.08, "b": 5.298, "c": 6.701}, "sites": [["Sc", "2a", 0, 0, 0], ["Mo", "2c", 0.5, 0.5, 0], ["B", "8l", 0, 0.3359, 0.2515]], "relaxed_in": "r²SCAN", "starting_structure": "a calculated one from the Open Quantum Materials Database"}, "ground_state": {"method": "r²SCAN", "program": "dft", "energy_above_hull_meV_per_atom": 35, "magnetic_order": "none"}, "notes_on_the_results": {"notes": ["The free electrons' plasma energy is 5.62 eV (4.5 along a, 6.2 along b and 6.0 along c). The plasmon is given for light polarised along b, where the crystal conducts best. That polarisation's ε₁ first rises through zero at 1.47 eV, but with an ε₂ of 16 that is too damped to count as a plasmon. The lowest zero that is sharp, or has little loss, is the plasmon at 22.38 eV.", "Up to 8 eV, the mean ε₂ of the transitions between bands has a local peak of 18 at 2.0 eV. For light polarised along b, the ε₂ of the transitions between bands is already over 1 at 0.3 eV, the lowest energy that is looked at, so no onset is given. A clear window, in which it stays under 1 just above the plasmon, is looked for only where the plasmon lies under 5 eV.", "At 633 nm, by axis, ε is 11 + 13i along a, −2.1 + 21i along b and −1.7 + 21i along c. Depending on the polarisation, it reflects 41% along a, 57% along b and 56% along c, a contrast of 16 points.", "Between 0.5 and 5 eV, a small sphere of it in water absorbs with its most prominent peak at 1.44 eV, where its cross-section for each volume is 10 μm² per μm³ and ε is 0.99 + 9.2i for the polarisation that absorbs most. By 5 eV that cross-section has risen further, to 38. The sphere's plasmon needs ε₁ near −3.5 and a small ε₂.", "From 5.51 eV to 7.29 eV, ε₁ is negative for one polarisation and positive for another, and that is the widest of several such stretches. But to count as hyperbolic it has to be larger in size than ε₂ in both, and no such range is 0.05 eV wide. Within that stretch it comes nearest at 6.18 eV, where ε is −0.06 + 8.0i along a, 2.3 + 7.1i along b and −2.8 + 8.8i along c."]}, "run_times": {"this_property": ["r²SCAN single point with independent-particle optics (6 atoms, 1,152 k-points, 50 bands, k·p interpolation between the k-points): 49 s on 4 vCPUs (AMD EPYC)."]}}